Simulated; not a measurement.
{"formula": "ZrRuRhGa", "space_group": "F-43m", "property": "relaxed structure and formation energy", "method": {"name": "r²SCAN", "program": "dft", "known_error": "On alloys and other crystals with few anions or none in our tests, it missed measured formation enthalpies by 0.05 eV per atom and volumes by 1.5% on average. Its competing phases and elements may have used one too. Put on one zero, their energies agreed within 0.13 meV per atom in nine of ten, but about one magnetic run in fifty ended in another state."}, "notes": ["A learned potential took the relaxation's first steps, and DFT finished it. No distortion of lower symmetry was looked for, except any that an order of spins or orbitals brings, so the crystal may be unstable against one.", "The hull is built from a list of measured and predicted phases of these elements, in the same method. Most of those were relaxed by a learned potential and then loosely by DFT, which in a few left the potential's cell as it was.", "In our tests the cohesive energies of 22 transition metals missed by 0.4 eV per atom on average, and a compound carries its elements' errors in proportion.", "The states at the Fermi level are averaged over about 0.1 eV.", "Our list of phases has no other structure of this formula, so none was compared."], "structure": {"cell": {"a": 6.264}, "sites": [["Zr", "4a", 0, 0, 0], ["Ru", "4c", 0.25, 0.25, 0.25], ["Rh", "4d", 0.75, 0.75, 0.75], ["Ga", "4b", 0.5, 0.5, 0.5]], "relaxed_in": "r²SCAN", "before_relaxation": {"source": "a calculated one from the Open Quantum Materials Database", "space_group": "F-43m", "cell": {"a": 6.314}, "sites": [["Zr", "4a", 0, 0, 0], ["Ru", "4c", 0.25, 0.25, 0.25], ["Rh", "4d", 0.75, 0.75, 0.75], ["Ga", "4b", 0.5, 0.5, 0.5]]}}, "values": {"formation_energy_eV_per_atom": -0.836, "energy_above_hull_meV_per_atom": 0, "cohesive_energy_eV_per_atom": 5.9, "band_gap_eV": 0.0, "states_at_fermi_level_per_eV_per_atom": 0.07, "unenhanced_sommerfeld_coefficient_mJ_per_K2_per_mol_of_atoms": 0.16, "density_g_per_cm3": 9.86, "volume_Å3_per_atom": 15.36, "magnetic_order": "none", "dimensions_of_bonding": 3, "is_polar": false, "nearest_neighbours_Å": {"Ru–Ga": 2.71, "Zr–Rh": 2.71, "Zr–Ru": 2.71}, "neighbours": {"Zr": "4 Ru at 2.71 Å, 4 Rh at 2.71 Å and 6 Ga at 3.13 Å", "Ru": "4 Zr at 2.71 Å, 4 Ga at 2.71 Å and 6 Rh at 3.13 Å", "Rh": "4 Zr at 2.71 Å, 4 Ga at 2.71 Å and 6 Ru at 3.13 Å", "Ga": "4 Ru at 2.71 Å, 4 Rh at 2.71 Å and 6 Zr at 3.13 Å"}, "lowest_mixture_of_other_formulas": [{"formula": "Rh2ZrGa", "space_group": "I4/mmm", "share_of_atoms": 0.5, "formation_energy_eV_per_atom": -0.945, "structure_is_from": "OQMD"}, {"formula": "Ru2ZrGa", "space_group": "Fm-3m", "share_of_atoms": 0.5, "formation_energy_eV_per_atom": -0.598, "structure_is_from": "the Materials Project"}], "energy_above_that_mixture_meV_per_atom": -65}, "notes_on_the_results": {"notes": ["The formation energy is relative to ω-Zr (lower in r²SCAN than its usual form), hcp Ru, fcc Rh and α-Ga.", "The relaxed crystal is itself among the listed phases, one from Alexandria.", "No lower state came from starting with parallel spins.", "It has no gap, as the valence and conduction bands overlap, by at least 0.42 eV."]}, "run_times": {"relaxation_and_ground_state": ["The learned potential PET-MAD, first guess at the structure, which DFT may not use (4 atoms): 16 s on 4 vCPUs (Intel Xeon).", "r²SCAN single point, 4 runs (4 atoms): from 6 s (8×8×8 k-mesh, light settings) to 8 s (8×8×8 k-mesh, spin-polarised, light settings) on 4 vCPUs (AMD EPYC), summing to 29 s.", "r²SCAN relaxation, 2 runs (4 atoms): 10 s (9×9×9 k-mesh, 5 steps) and 19 s (15×15×15 k-mesh, 4 steps) on 4 vCPUs (AMD EPYC).", "r²SCAN single point with band energies, 3 runs (4 atoms, 9×9×9 k-mesh): from 5 s (bands at 8 k-points) to 15 s (bands at 377 k-points) on 4 vCPUs (AMD EPYC), summing to 30 s.", "Together these used 6.9 vCPU-minutes."]}}